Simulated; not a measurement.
{"formula": "Mg4MnO5", "space_group": "C2/m", "property": "magnetic ordering temperature, exchange couplings and magnons", "method": {"name": "r²SCAN linear response, with a classical Monte Carlo", "program": "The DFT code and UppASD 6.0.2"}, "notes": ["The spins are turned slightly, with all the electrons free to relax, and the energy is mapped on E = −Σ J e·e over pairs of unit vectors, so a positive J favours parallel spins.", "The response leaves out the U with which the crystal was relaxed.", "The Curie–Weiss temperature is much rougher than an ordering temperature, and can have the wrong sign where couplings compete.", "A coupling's neighbours are the number of such pairs that an atom of its first site has, on average.", "With the same couplings, quantum spins S would have mean-field and Curie–Weiss temperatures (S + 1)/S times as large as these classical ones.", "The remaining notes are on the crystal's structure and ground state.", "In our tests on oxides of divalent Mn or Ni, the gap in r²SCAN with a U was mostly too narrow, by up to 1.8 eV.", "r²SCAN+U can choose the wrong magnetic order, or give one to a crystal that really has none."], "caution": "Some of these results are doubtful; see the notes after them.", "values": {"neel_temperature_K": null, "mean_field_temperature_K": 127, "curie_weiss_temperature_K": -129, "model_keeps_the_order": true, "magnon_bandwidth_meV": 14, "fastest_magnon_speed_km_per_s": 6.1, "mean_spins_with_what_they_induce_μB": {"Mn": 4.98}, "chief_couplings": [{"pair": "Mn–Mn", "distance_Å": 3.0, "neighbours": 2, "spins": "opposed", "J_meV": -16.3}, {"pair": "Mn–Mn", "distance_Å": 5.22, "neighbours": 4, "spins": "half opposed", "J_meV": 0.09}, {"pair": "Mn–Mn", "distance_Å": 6.73, "neighbours": 8, "spins": "half opposed", "J_meV": -0.16}]}, "structure": {"cell": {"a": 10.002, "b": 3.003, "c": 7.392, "beta": 119.58}, "sites": [["Mg", "4i", 0.2003, 0, 0.7976], ["Mg", "4i", 0.401, 0, 0.5989], ["Mn", "2a", 0, 0, 0], ["O", "2c", 0, 0, 0.5], ["O", "4i", 0.2032, 0, 0.3067], ["O", "4i", 0.395, 0, 0.1066]], "relaxed_in": "r²SCAN+U (U = 1.7 eV on Mn)", "starting_structure": "a calculated one from the Alexandria database"}, "ground_state": {"method": "r²SCAN+U", "program": "dft", "energy_above_hull_meV_per_atom": 16, "magnetic_order": "antiferromagnetic"}, "notes_on_the_results": {"notes": ["In this calculation it is an insulator.", "All of one atom's couplings add up to: Mn +32.7 meV. In such a sum each counts as positive where it favours this order. The model fades them out between 7 and 14 Å, and each sum is of the faded ones, though the chief couplings are given whole. In the model, parallel spins lie 33 meV per spin above this order, with the structure held.", "This order isn't quite stable in the model, but cooling it in UppASD finds nothing that is lower by a thousandth of its energy.", "In a classical Monte Carlo (UppASD) it orders at 7.4 K, against 127 K in mean field. Its couplings of over a twentieth of the strongest join the spins only into chains. The Monte Carlo's figure then rests on what little holds the order together, and on the shape of the sample that was simulated, so it isn't given as a value. Whether and where the real crystal orders would also depend on quantum fluctuations and on the anisotropy, which is left out.", "The magnons are from linear spin-wave theory without anisotropy. The long waves' speed in the slowest direction couldn't be settled.", "The response is on a k-mesh of 120 points, with a smearing of 0.05 eV.", "For Cr, Mn, Fe and Ni, r²SCAN's couplings are usually too strong (judging by Alaei et al., arXiv:2504.15764). Classical spins order too low, which partly hides that in the temperature."]}, "run_times": {"this_property": ["r²SCAN single point (20 atoms, 80 k-points, spin-polarised, light settings): 7 s on 16 vCPUs (AMD EPYC).", "r²SCAN single point with exchange couplings (20 atoms, 120 k-points, spin-polarised): 4.4 min on 16 vCPUs (Intel Xeon).", "UppASD, classical Heisenberg Monte Carlo temperature scan with the model's ground state and spin waves (2 spins and 116 couplings per cell, supercells of some thousands of spins): 2.6 min on 2 vCPUs (AMD EPYC).", "Together these used 77 vCPU-minutes."]}}